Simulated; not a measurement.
{"series": "Exchange of hydroxide, oxide or water for Cl⁻, and a proton, to give V(V) with 2 × chloride, at a net charge of q", "what_changes": "the net charge q, by protons", "about": "These values are gathered from the members' own records, and the series may have further members that aren't given here. A pair of members is compared in the methods that have both. The methods disagree on it if two put it in opposite orders, each by more than any stated margin, and it's otherwise too close to tell if one is within that margin. Signs are counted likewise. A percentage is null where the mean size is within the margin. Agreement between methods doesn't show that they're right.", "quantities": [{"quantity": "log₁₀ K of exchange, with 12 outer waters", "methods_and_checks": ["Single points in def2-TZVPD and SMD water, with any CCSD(T) in a local approximation (DLPNO) and near its basis limit, on B3LYP-D4's structures and vibrations of the lowest forms that a learned potential proposed, at 25 °C. Any CCSD(T) has ωB97M-V's outer waters. All methods share their arrangements, which scatter by about 6 kJ/mol a solute, so small differences between members may be chance. We found too few measured constants of this sort to check it. As a rough guide, this is the check of our binding constants. Against 553 binding constants that were measured, or follow from measured constants, ωB97M-V's values with 12 outer waters were 2.5 powers of ten off on average (50% of their mean size), with a mean error of +1.8.", "The local approximation can err more for a metal's oxo ions than for other species. On seven such reactions it was within 0.04 eV of canonical CCSD(T) for four, and off by 1.0, 2.2 and 2.3 powers of ten for the rest, the last being for HMnO₄'s pKa with no outer waters, which it puts at −2.0 against the canonical −4.3 (about 50% off)."], "members": [{"member": "q = +1", "note": "[VOCl(OH)(H₂O)₃]⁺ + Cl⁻ + H⁺ ⇌ [VOCl₂(H₂O)₃]⁺ + H₂O.", "ωB97M-V": -6.6, "PBE0-D3(BJ)": -7.2, "r²SCAN-D4": -7.5, "CCSD(T)": -3.5}, {"member": "q = 0", "note": "[VO₂Cl(H₂O)₃] + Cl⁻ + H⁺ ⇌ [VOCl₂(OH)(H₂O)₂] + H₂O. Its record lists a doubt.", "ωB97M-V": -2.8, "PBE0-D3(BJ)": -3.3, "r²SCAN-D4": -3.3, "CCSD(T)": -5.2}, {"member": "q = −1", "note": "[VO₂Cl(OH)]⁻ + Cl⁻ + H⁺ ⇌ [VO₂Cl₂]⁻ + H₂O. Its record lists a doubt.", "ωB97M-V": -4.4, "PBE0-D3(BJ)": -4.7, "r²SCAN-D4": -6.5}]}, {"quantity": "log₁₀ K of exchange, with no outer waters", "methods_and_checks": ["Single points in def2-TZVPD and SMD water, with any CCSD(T) in a local approximation (DLPNO) and near its basis limit, on B3LYP-D4's structures and vibrations of the lowest forms that a learned potential proposed, at 25 °C. Each species' form was chosen by ωB97M-V, allowing for outer waters, and so needn't be its lowest without them, or in another method. We found too few measured constants of this sort to check it. As a rough guide, this is the check of our binding constants. Against 553 binding constants that were measured, or follow from measured constants, ωB97M-V's values with no outer waters were 9.3 powers of ten off on average (185% of their mean size), with a mean error of +9.3.", "The local approximation can err more for a metal's oxo ions than for other species. On seven such reactions it was within 0.04 eV of canonical CCSD(T) for four, and off by 1.0, 2.2 and 2.3 powers of ten for the rest, the last being for HMnO₄'s pKa with no outer waters, which it puts at −2.0 against the canonical −4.3 (about 50% off)."], "members": [{"member": "q = +1", "note": "[VOCl(OH)(H₂O)₃]⁺ + Cl⁻ + H⁺ ⇌ [VOCl₂(H₂O)₃]⁺ + H₂O.", "ωB97M-V": -3.8, "PBE0-D3(BJ)": 0.2, "r²SCAN-D4": -1.2, "LC-ωPBE-D3(BJ)": -1.0, "CCSD(T)": 1.0}, {"member": "q = 0", "note": "[VO₂Cl(H₂O)₃] + Cl⁻ + H⁺ ⇌ [VOCl₂(OH)(H₂O)₂] + H₂O. Its record lists a doubt.", "ωB97M-V": 2.2, "PBE0-D3(BJ)": 6.3, "r²SCAN-D4": 5.5, "LC-ωPBE-D3(BJ)": 5.2, "CCSD(T)": 1.4}, {"member": "q = −1", "note": "[VO₂Cl(OH)]⁻ + Cl⁻ + H⁺ ⇌ [VO₂Cl₂]⁻ + H₂O. Its record lists a doubt.", "ωB97M-V": 4.5, "PBE0-D3(BJ)": 7.8, "r²SCAN-D4": 6.5, "LC-ωPBE-D3(BJ)": 7.8}]}, {"quantity": "the product's shortest bond from the centre to that ligand, in Å", "methods_and_checks": ["B3LYP-D4 in C-PCM water, with no outer waters. Each species' form was chosen by ωB97M-V, allowing for outer waters, and so needn't be its lowest without them, or in another method."], "members": [{"member": "q = +1", "note": "In [VOCl₂(H₂O)₃]⁺.", "B3LYP-D4": 2.209}, {"member": "q = 0", "note": "In [VOCl₂(OH)(H₂O)₂].", "B3LYP-D4": 2.31}, {"member": "q = −1", "note": "In [VO₂Cl₂]⁻.", "B3LYP-D4": 2.233}]}]}